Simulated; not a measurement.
{"step": "WO((CH3)3CN)* → WO* + (CH3)3CN*", "face": "W(110)", "about": "Part of a network of reactions for the thermal atomic layer deposition of W on itself. The slab was cut from the crystal at rev-vdW-DF2's lattice (a = 3.172 Å), and is 6.7 Å thick, with its lowest 50% of atoms held. In rev-vdW-DF2's tests of this slab with Cl, CO and an adatom, a finer k-mesh than the energies' moved an energy of adsorption by up to 0.04 eV (2.1%), a wider cell (where the site was the same) by 0.010 eV (0.5%), and more held layers by 0.02 eV (0.8%), where the percentages are of those energies' mean size.", "method": "Plane-wave PAW DFT in our DFT code. rev-vdW-DF2 made the structures and vibrations, from starts that learned potentials proposed, and r²SCAN+rVV10, optB88-vdW and RPBE are single points on those structures. optB88-vdW is close kin to rev-vdW-DF2, so their agreement shows little, and RPBE has no dispersion, so it binds large fragments too weakly. A star marks what is adsorbed. Each fragment is alone in its cell on a clean face, where a film that grows is crowded and rough. Energies are electronic, with no zero-point energy unless they say so. The slab is W64, with its lowest 32 atoms held, in a cell of 1.14 nm² by 25 Å, with a dipole correction. Its k-mesh is 3×3 for structures and 3×3 for energies, which are extrapolated from a Gaussian smearing of 0.2 eV. Each energy had a search for lower electronic states. rev-vdW-DF2's also tested for a magnet, and the other methods have spin only where it found one. Wavenumbers are with the slab held still, so by the reduced mass the stretch of a bond to one of its atoms is too low, by up to about half where that atom is much the lighter. Reactants and products are each at their lowest found, and apart, from runs that aren't among those timed here. Atoms count as bonded within 1.22 times the sum of their covalent radii plus 0.1 Å, and hollows of different stacking aren't told apart.", "search": "The learned potential PET-MAD began 18 scans and 40 guesses with the bonds half made, and refined the lowest, which it also tried at 24 other places. Another learned potential climbed from 32 copies of the lowest tops. DFT tried 2 of the lowest paths, and a lower one may exist. Moves between sites and conformers are taken to be faster than the step. One calculator jumped between all these structures, which is the likely cause of any warning on its trajectory's energy.", "known_errors": ["Against 15 barriers of small molecules on Ru, Rh, Ir and NiAl, derived from measurements (three are those of functionals that match molecular beams, one of them RPBE), the mean absolute error was 0.41 eV (46% of the mean size) in rev-vdW-DF2, 0.50 (55%) in r²SCAN+rVV10, 0.35 (39%) in optB88-vdW and 0.16 (18%) in RPBE. On average rev-vdW-DF2 put the 7 from the gas 0.56 eV (77%) too low, the 5 splittings on the surface 0.29 eV (31%) too low and the 3 recombinations 0.28 eV (22%) too high. In rev-vdW-DF2, 29 differences between them of over 0.2 eV (0.87 on average) were 58% off, and 86% had the right sign. So rev-vdW-DF2 missed our pass mark (0.2 eV and 25%, with differences under 50% off and 85% right in sign). RPBE met it. Trends between faces are barely tested. No measured case had a halogen, a precursor or a large ligand, or was on Mo or a silicide.", "In all 26 whole reactions that were checked against tabulated enthalpies (of metal halides, carbonyls and RuO₄), all four methods put the way from the gaseous precursor to the film too far uphill, by a mean 1.6 to 1.9 eV a molecule (47% to 57% of the mean size). Their spread doesn't show this error, and how it's shared among the steps is unknown.", "A random 162 steps were searched again on PET-MAD alone, about three times as hard and from another seed. In rev-vdW-DF2 its top was over 0.1 eV lower (about 14% of a typical barrier) in 24, and that much higher in 11. Only 10 of the lower ones were converged saddles that lead to the products, and those were at most 0.5 eV lower.", "As a test of the program alone, VASP made r²SCAN+rVV10 single points on the same structures for 1099 steps of smaller fragments without spin. Its barriers differed from our DFT code's by a mean 0.004 eV (0.6% of their mean size), and by at most 0.03."], "outcome": "The top is a saddle that was converged on DFT's forces, with a negative curvature along its mode. DFT relaxations from its two sides gave the structures before and after it. Those could stop at 0.05 eV/Å, so either may be a shelf and no true minimum.", "top_above_the_reactants_eV": {"rev-vdW-DF2": 0.9, "r²SCAN+rVV10": 0.88, "optB88-vdW": 0.98, "RPBE": 1.19, "range": "0.31 eV, 31% of their mean size (0.10 eV without RPBE)"}, "reaction_energy_eV": {"rev-vdW-DF2": 0.02, "r²SCAN+rVV10": -0.03, "optB88-vdW": 0.08, "RPBE": 0.19, "range": "0.22 eV, of values near zero (0.11 eV without RPBE)", "signs": "too near zero to tell"}, "rates": {"about": "By transition-state theory, at kT/h over the highest in free energy of the top and the two sides, with no tunnelling, diffusion or count of equivalent paths. Where two fragments meet, a constant is per site, and is to be multiplied by both coverages. The adsorbate's atoms vibrate harmonically on a rigid slab, with imaginary modes and those under 50 cm⁻¹ raised to that, which understates the entropy of what is loosely bound.", "°C": [200, 300, 400], "forward": {"rev-vdW-DF2_zero_point_change_to_the_top_eV": -0.02, "rev-vdW-DF2_prefactor_over_the_top_at_300_°C_per_s": "2.5e+12", "log10_rate_constant_per_s": {"rev-vdW-DF2": [3.0, 4.6, 5.8], "r²SCAN+rVV10": [3.3, 4.9, 6.0], "optB88-vdW": [2.2, 4.0, 5.3], "RPBE": [0.0, 2.1, 3.7], "range": [3.3, 2.8, 2.3], "range_without_RPBE": [1.1, 0.9, 0.7]}}, "backward": {"rev-vdW-DF2_zero_point_change_to_the_top_eV": -0.02, "rev-vdW-DF2_prefactor_over_the_top_at_300_°C_per_s": "2.4e+12", "log10_rate_constant_per_s": {"rev-vdW-DF2": [3.2, 4.8, 5.9], "r²SCAN+rVV10": [3.0, 4.6, 5.8], "optB88-vdW": [3.1, 4.7, 5.8], "RPBE": [2.0, 3.8, 5.1], "range": [1.2, 1.0, 0.8], "range_without_RPBE": [0.2, 0.2, 0.1]}}}, "in_rev-vdW-DF2": {"apart": {"WO((CH3)3CN)*": "W to 4 W; N to 1 W; O to 1 W", "WO*": "W to 4 W; O to 1 W", "(CH3)3CN*": "N to 3 W"}, "along_the_path": {"before": {"eV_against_the_top_on_the_structures_mesh": -0.79, "parting_W1–C2_Å": 2.48, "bonded": "W to 4 W; N to 3 W; O to 3 W"}, "top": {"eV_against_the_top_on_the_structures_mesh": 0.0, "parting_W1–C2_Å": 2.83, "bonded": "W to 4 W; N to 3 W; O to 1 W"}, "after": {"eV_against_the_top_on_the_structures_mesh": -0.17, "parting_W1–C2_Å": 3.44, "bonded": "W to 3 W; N to 3 W; O to 1 W"}}, "at_the_top": {"bonds_to_the_slab_Å": {"W1–W(s)": [2.58, 2.59, 2.67, 3.16], "N15–W(s)": [2.08, 2.14, 2.16], "O16–W(s)": [2.04]}, "own_bonds_Å": {"C2–C6": 1.55, "C6–C7": 1.54, "C6–C11": 1.53, "C6–N15": 1.5, "W1–O16": 1.84}, "bader_charge_e": -1.43, "bader_charges_e": {"W1": 0.53, "C2": -0.04, "C6": 0.34, "C7": 0.01, "C11": 0.01, "N15": -1.26, "O16": -0.99}, "work_function_eV": {"clean": 5.02, "with_it": 4.09}, "d_band_centre_of_the_bonded_atoms_when_clean_eV": 0.0, "largest_move_of_a_slab_atom_Å": 0.16, "wavenumbers_cm-1": "35i 51 75 83 96 138 156 211 219 253 274 289 320 369 385 387 496 499 543 690 760 877 883 903 943 979 1012 1132 1178 1202 1279 1341 1362 1403 1415 1424 1426 1435 1449 2748 2871 2913 2917 2984 2986 2990 2998 3005", "structure_Å": "W1 0.00 0.00 1.99; C2 2.40 0.06 3.49; H3 2.60 0.47 4.49; H4 1.58 -0.68 3.61; H5 2.09 0.93 2.85; C6 3.65 -0.62 2.89; C7 4.89 0.18 3.32; H8 4.98 0.18 4.42; H9 5.80 -0.26 2.89; H10 4.82 1.23 2.98; C11 3.74 -2.05 3.44; H12 3.75 -2.03 4.54; H13 2.88 -2.65 3.11; H14 4.66 -2.54 3.09; N15 3.59 -0.67 1.39; O16 -0.80 -1.65 2.18; W(s) -0.70 -1.67 0.14; W(s) -1.60 0.99 0.10; W(s) 2.05 -1.52 0.14; W(s) 1.13 1.07 -0.06; W(s) 4.84 -1.64 0.04; W(s) 3.88 0.98 0.07"}}, "run_times": ["a search for a fragment's poses with the learned potential PET-MAD (80 atoms): 670 s on 16 vCPUs (AMD EPYC).", "a search for a step's saddles with the learned potential PET-MAD (80 atoms): 1,259 s on 16 vCPUs (AMD EPYC).", "rev-vdW-DF2 search for a saddle and its ends in our DFT code, with the learned potential PET-MAD choosing the steps (80 atoms): 2,420 s on 16 vCPUs (AMD EPYC).", "rev-vdW-DF2 relaxation of a slab in our DFT code (64 atoms): 78 s on 16 vCPUs (Intel Xeon).", "rev-vdW-DF2 single point on a slab in our DFT code, with a search for lower electronic states, 3 runs (64 to 80 atoms): 122 to 398 s each on 16 vCPUs (AMD EPYC, Intel Xeon).", "r²SCAN+rVV10 single point on a slab in our DFT code, with a search for lower electronic states, 2 runs (64 to 80 atoms): 142 to 151 s each on 16 vCPUs (AMD EPYC).", "optB88-vdW single point on a slab in our DFT code, with a search for lower electronic states, 2 runs (64 to 80 atoms): 45 to 73 s each on 16 vCPUs (AMD EPYC).", "RPBE single point on a slab in our DFT code, with a search for lower electronic states, 2 runs (64 to 80 atoms): 29 to 116 s each on 16 vCPUs (AMD EPYC, Intel Xeon).", "searches for saddles and their ends with a learned potential, and not DFT (80 atoms): 14 s on one shared H100.", "rev-vdW-DF2 force constants of an adsorbate by finite differences in our DFT code, 3 runs (80 atoms): 1,284 to 1,939 s each on 16 vCPUs (AMD EPYC, Intel Xeon)."]}